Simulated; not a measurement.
{"formula": "CaY2Te2Se2", "space_group": "P2/m", "property": "infrared spectrum", "method": {"name": "r²SCAN+rVV10, from the harmonic vibrations at Γ and the Born charges, with the response to a field in r²SCAN", "program": "dft", "known_error": "In our tests of r²SCAN on 200 measured infrared and Raman lines of 41 crystals, half of the frequencies were within 1.6% and nine in ten within 7%, soft ones worst, but no intensity was compared with a measurement."}, "notes": ["By symmetry, the optical modes are 4Ag + 2Bg, seen in Raman spectra alone; and 4Au + 8Bu, seen in infrared spectra alone.", "Only a few kinds of bond are examined in naming a mode's motion, so it may also stretch others.", "The lines are at their harmonic, transverse frequencies. Stability away from Γ wasn't calculated. Intensities are areas, averaged over directions and for a mole of the formula as it's written. A relative one has the largest as 100, and is null where symmetry forbids the line. Brackets give the direction of the field that is absorbed. Only the main shares of the kinetic energy are given.", "The values leave out spin–orbit coupling.", "The remaining notes are on the crystal's structure and ground state.", "The gap in r²SCAN+rVV10 is typically 20 to 30% too narrow, by our tests.", "With spin–orbit coupling a gap in r²SCAN+rVV10 is usually too narrow, so it needn't be nearer the real one than the gap without."], "caution": "Some of these results are doubtful; see the notes after them.", "structure": {"cell": {"a": 7.185, "b": 4.284, "c": 7.276, "beta": 102.63}, "sites": [["Ca", "1a", 0, 0, 0], ["Y", "1f", 0, 0.5, 0.5], ["Y", "1g", 0.5, 0, 0.5], ["Te", "2n", 0.2821, 0.5, 0.2316], ["Se", "2m", 0.2153, 0, 0.7095]], "relaxed_in": "r²SCAN+rVV10", "starting_structure": "a calculated one, made by putting other elements into a structure from the Materials Project or the Crystallography Open Database and relaxing it with the learned potential PET-OMat"}, "values": {"infrared_active_lines": 12, "strongest_line_cm-1": 148, "its_intensity_km_per_mol": 513, "total_intensity_km_per_mol": 2236, "highest_polar_longitudinal_frequency_cm-1": 259, "lines": [{"frequency_cm-1": 65, "symmetry": "Bu (⊥ b)", "relative_intensity": 0, "raman_active": false, "kinetic_energy": "Y 36%, Se 34%, Te 24%"}, {"frequency_cm-1": 74, "symmetry": "Au (∥ b)", "relative_intensity": 1, "raman_active": false, "kinetic_energy": "Se 39%, Y 32%, Te 25%"}, {"frequency_cm-1": 92, "symmetry": "Bu (⊥ b)", "relative_intensity": 5, "raman_active": false, "kinetic_energy": "Te 41%, Y 26%, Se 23%"}, {"frequency_cm-1": 94, "symmetry": "Ag", "relative_intensity": null, "raman_active": true, "kinetic_energy": "Te 95%"}, {"frequency_cm-1": 104, "symmetry": "Bg", "relative_intensity": null, "raman_active": true, "kinetic_energy": "Te 100%"}, {"frequency_cm-1": 117, "symmetry": "Ag", "relative_intensity": null, "raman_active": true, "kinetic_energy": "Te 90%"}, {"frequency_cm-1": 121, "symmetry": "Bg", "relative_intensity": null, "raman_active": true, "kinetic_energy": "Se 100%", "motion": "stretches Y–Se"}, {"frequency_cm-1": 122, "symmetry": "Au (∥ b)", "relative_intensity": 19, "raman_active": false, "kinetic_energy": "Y 68%, Ca 21%"}, {"frequency_cm-1": 134, "symmetry": "Bu (⊥ b)", "relative_intensity": 47, "raman_active": false, "kinetic_energy": "Y 77%"}, {"frequency_cm-1": 147, "symmetry": "Ag", "relative_intensity": null, "raman_active": true, "kinetic_energy": "Se 95%"}, {"frequency_cm-1": 148, "symmetry": "Au (∥ b)", "relative_intensity": 100, "raman_active": false, "kinetic_energy": "Y 60%, Se 34%", "motion": "stretches Y–Se"}, {"frequency_cm-1": 148, "symmetry": "Bu (⊥ b)", "relative_intensity": 45, "raman_active": false, "kinetic_energy": "Y 47%, Se 35%, Ca 16%", "motion": "stretches Y–Se"}, {"frequency_cm-1": 158, "symmetry": "Au (∥ b)", "relative_intensity": 32, "raman_active": false, "kinetic_energy": "Ca 64%, Te 23%"}, {"frequency_cm-1": 159, "symmetry": "Bu (⊥ b)", "relative_intensity": 71, "raman_active": false, "kinetic_energy": "Ca 43%, Te 31%, Y 25%"}, {"frequency_cm-1": 175, "symmetry": "Ag", "relative_intensity": null, "raman_active": true, "kinetic_energy": "Se 90%"}, {"frequency_cm-1": 203, "symmetry": "Bu (⊥ b)", "relative_intensity": 95, "raman_active": false, "kinetic_energy": "Se 46%, Y 31%, Ca 23%", "motion": "stretches Y–Se and Ca–Se"}, {"frequency_cm-1": 211, "symmetry": "Bu (⊥ b)", "relative_intensity": 14, "raman_active": false, "kinetic_energy": "Y 57%, Ca 35%"}, {"frequency_cm-1": 223, "symmetry": "Bu (⊥ b)", "relative_intensity": 7, "raman_active": false, "kinetic_energy": "Ca 47%, Y 45%", "motion": "stretches Ca–Se and Y–Se"}]}, "ground_state": {"method": "r²SCAN+rVV10", "program": "dft", "energy_above_hull_meV_per_atom": 23, "magnetic_order": "none"}, "notes_on_the_results": {"notes": ["The second strongest line, at 203 cm⁻¹, is 95% as strong as the strongest, so a small error could make them change places.", "The Born charges, as means over directions and each element's atoms, are 2.67 for Ca, 3.54 for Y, −2.31 for Te and −2.57 for Se. A line's dipole needn't follow from the mean Born charges, since their principal values run from 2.19 to 3.59 for Ca, from 2.01 to 4.96 for Y, from −2.81 to −1.41 for Te and from −3.43 to −1.70 for Se."]}, "run_times": {"this_property": ["r²SCAN+rVV10 finite-difference Γ-point phonons with their ground state (7 atoms, 120 k-points): 69 s on 16 vCPUs (Intel Xeon).", "r²SCAN DFPT permittivity and Born charges with their ground state (7 atoms, 120 k-points, further k-points of its own for the field's response): 34 s on 16 vCPUs (AMD EPYC).", "Together these used 27 vCPU-minutes."]}}